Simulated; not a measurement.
{"material": "amorphous Si₆₆Ca₃₄ oxynitride with 7% N", "nominal_atomic_percent": {"Ca": 13.06, "N": 4.31, "O": 57.28, "Si": 25.35}, "how_its_cells_were_made": "The learned potential PET-MAD-S 1.6 cooled 6 melts of about 100 atoms (starting temperature 3600 to 4100 K) at 79 to 91 K/ps, with its pressure corrected to DFT's, to 45% of their starting temperature, and then to 300 K in a few ps. VASP, in r²SCAN+rVV10 without spin, then relaxed each glass's atoms and volume at 0 K. Springs kept the hot anions from pairing. So fast a quench leaves more disorder than a real glass has, and the composition may really crystallise or unmix.", "cell": "Number 5 of 6. One cell's values scatter about the glass's.", "atoms_in_the_cell": {"Ca": 13, "N": 6, "O": 58, "Si": 27}, "structure": {"method": "A learned potential's quench, last relaxed in r²SCAN+rVV10 by our DFT code.", "cubic_cell_side_angstrom": 11.258, "positions_angstrom": {"Ca": [[1.14, 3.85, 4.84], [6.63, 1.19, 5.39], [8.78, 2.98, 0.52], [3.57, 2.23, 10.93], [3.06, 0.72, 6.93], [10.35, 6.37, 5.7], [9.93, 6.1, 0.2], [8.78, 0.74, 8.14], [5.86, 7.24, 5.88], [9.19, 9.78, 4.94], [10.02, 9.73, 1.39], [1.81, 8.5, 4.48], [3.44, 8.71, 7.96]], "N": [[5.9, 8.7, 1.63], [4.56, 1.89, 8.74], [3.48, 3.66, 3.78], [3.57, 7.09, 1.22], [7.1, 6.48, 8.6], [10.68, 11.06, 6.63]], "O": [[5.54, 5.01, 5.06], [9.82, 2.25, 6.45], [10.54, 4.87, 3.92], [7.77, 4.79, 10.22], [5.24, 8.63, 10.59], [6.0, 4.18, 8.2], [6.44, 2.45, 3.63], [7.99, 9.07, 8.39], [1.46, 4.2, 9.27], [3.18, 5.89, 10.04], [4.83, 2.75, 6.2], [5.53, 0.08, 2.94], [11.22, 1.65, 4.38], [0.63, 6.69, 9.83], [4.62, 11.25, 5.43], [11.14, 4.58, 6.8], [9.77, 7.13, 8.49], [10.28, 8.31, 10.83], [11.05, 1.89, 1.75], [2.02, 0.54, 1.39], [1.28, 1.96, 6.46], [3.23, 10.17, 3.42], [5.66, 9.12, 4.23], [3.19, 4.69, 6.23], [9.15, 2.72, 3.08], [7.03, 2.0, 7.37], [8.21, 8.81, 3.09], [6.49, 6.86, 3.63], [8.72, 4.29, 7.72], [0.31, 9.03, 8.4], [6.39, 10.99, 8.61], [7.59, 7.44, 11.12], [10.95, 11.18, 0.03], [8.24, 7.39, 6.32], [3.7, 10.69, 8.88], [5.57, 8.88, 7.27], [3.57, 4.34, 0.93], [1.38, 6.28, 5.15], [10.6, 2.72, 8.79], [2.11, 6.47, 7.78], [8.89, 4.93, 1.74], [1.0, 9.48, 2.4], [10.64, 4.07, 10.99], [5.68, 4.71, 2.41], [9.57, 0.03, 3.14], [7.57, 10.58, 6.32], [7.93, 4.79, 4.15], [3.37, 9.75, 0.87], [5.49, 5.73, 10.96], [8.08, 1.34, 10.24], [5.45, 0.46, 10.8], [4.74, 2.32, 1.67], [7.15, 1.27, 1.31], [7.57, 10.15, 11.26], [1.18, 2.11, 10.75], [11.05, 8.59, 5.73], [1.96, 9.84, 6.53], [3.6, 7.4, 5.93]], "Si": [[4.72, 10.48, 4.06], [5.62, 2.67, 7.71], [4.98, 0.31, 9.2], [7.45, 4.78, 8.54], [4.27, 3.96, 5.22], [10.14, 3.54, 7.41], [0.31, 3.3, 9.97], [0.36, 9.67, 6.84], [2.32, 10.27, 1.99], [6.46, 5.24, 3.71], [10.21, 1.48, 3.12], [6.66, 8.41, 3.09], [5.99, 1.54, 2.44], [8.28, 7.53, 7.92], [6.79, 9.84, 7.53], [6.85, 6.22, 10.32], [6.67, 8.8, 0.14], [10.88, 7.95, 9.4], [11.15, 1.29, 6.03], [2.57, 6.2, 6.21], [1.82, 5.77, 9.21], [3.92, 5.84, 0.24], [7.08, 0.48, 11.13], [9.21, 4.37, 3.21], [4.36, 8.46, 0.83], [0.62, 1.01, 0.64], [4.3, 3.79, 2.34]]}}, "density": {"method": "The volume that VASP's r²SCAN+rVV10 gave after the learned potential's quench.", "known_error": "It was 4% from the measured density (root mean square) in 45 oxide glasses and dense films.", "g_per_cm3": 2.67}, "thermal_conductivity": {"method": "Calculated by the harmonic theory of Allen and Feldman, in r²SCAN+rVV10 without spin, by our plane-wave PAW DFT code. That relaxed the cell's atoms again at its volume, to 0.003 eV/Å, and found its force constants by perturbation theory, at 500 eV and Γ. They were interpolated to 4×4×4 wavevectors, with the long-ranged forces of the Born charges. A mode's diffusivity sums its couplings to the others by the heat flux, and we gave that sum's delta function a Gaussian's standard deviation of 1.3 meV, which is four spacings of the lower half of the modes. The modes have Bose–Einstein statistics, and the structure is frozen at every temperature. Anharmonicity, the long free paths of sound waves, any electrons' heat and a film's interfaces are left out.", "known_error": "It usually reads low, and it failed its check on films. For about 55 bulk oxide glasses at room temperature, it gave a median 0.8 of the measured value, and 0.65 to 1.1 for eight in ten. About a quarter of those were measured as diffusivities, which we multiplied by our own heat capacities. For 19 oxide and nitride films the median was 0.8 too, but that range was 0.5 to 1.6, and it predicted the changes between one laboratory's films no better than assuming none. In–Zn and In–Ga–Zn oxides read 0.45 to 0.75, and no oxide of Hf or Zr could be checked. Other temperatures are nearly unchecked, and the cold values can be much lower still, as Si₃N₄'s was at 100 K.", "at_300_k_w_per_m_k": 0.853, "along_x_y_and_z_at_300_k_w_per_m_k": [0.731, 0.98, 0.849], "by_temperature_w_per_m_k": {"100 K": 0.431, "150 K": 0.599, "200 K": 0.713, "250 K": 0.794, "300 K": 0.853, "400 K": 0.934, "500 K": 0.983, "600 K": 1.02}}, "dielectric_response": {"method": "Perturbation theory in r²SCAN+rVV10 by our DFT code, on a shifted 2×2×2 mesh, with the ions' part from the harmonic modes at Γ. One soft mode can dominate that part in a cell.", "known_error": "These weren't themselves checked against measurements. In 356 oxide cells both constants were a median 2% above those of a method in VASP, whose static constant erred by about 25% against measured oxides. That one was 1.6 to 1.8 times too high for five of nine films with much La or Zr, and only 0.4 to 0.6 of the four highest measured constants, those of Nb₂O₅, SrTa₂O₆, LaLuO₃ and a bismuth borate.", "electronic_dielectric_constant": 2.63, "static_dielectric_constant": 6.93, "mean_born_charges_e": {"Ca": 2.36, "N": -1.97, "O": -1.76, "Si": 3.09}}, "run_times": ["r²SCAN+rVV10 relaxation, perturbation theory with a field and Allen–Feldman sums in our DFT code (104 atoms): 556 s on 16 vCPUs (AMD EPYC)."]}